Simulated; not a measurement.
{"formula": "MgCuAs", "space_group": "P4/nmm", "property": "point defect", "of": {"defect": "As vacancy"}, "method": {"name": "HSE06 supercell at one k-point, with the atoms held where r²SCAN left them after a search in PBEsol, and corrected for its size", "program": "VASP 6.6.1, with our DFT code for the band gap and the permittivities, and pydefect 0.10.1 for the correction", "known_error": "Seven anion vacancies' levels were 0.5 eV from measured ones on average."}, "notes": ["Charges from +3 to +1 were calculated, in a supercell of 48 atoms whose images lie 10.1 Å apart. There, at one mean-value k-point, away from Γ, VASP relaxed five defect structures with PBEsol, and then, with r²SCAN, the best at each charge that the defect held. A relaxation stops, often at its first step in the second functional, once it is predicted to gain under 4 meV more in the first or 8 meV in the second, and that gain is counted. One that runs out of steps may have up to 50 meV left. The size correction (after Kumagai and Oba) uses a static permittivity of 22 to 26 by axis, from our DFT code's perturbation theory with r²SCAN. That functional gives this crystal a direct gap of only 0.12 eV, so the permittivity is a rough one, from a coarse k-mesh that avoids the points of high symmetry.", "VASP then ran HSE06 on one of the defect's structures and on the perfect cell, with the atoms held. Those are the states that were stable in r²SCAN or might become so, and the hybrid hasn't tested any other charge. The valence-band top is the perfect cell's highest level, moved by r²SCAN's step from its k-point to the true top, and the gap of 0.2 eV is HSE06's by our DFT code.", "A shallow level's depth isn't the hybrid's own, since the model takes its mass and permittivity from the study in r²SCAN.", "The remaining notes are on the crystal's structure and ground state.", "A real form can lie above another if it is made at high pressure or temperature. DFT can also misrank two forms, as r²SCAN puts rutile above anatase, and hcp Co above bcc."], "caution": "Some of these results are doubtful; see the notes after them.", "structure": {"origin_choice": 2, "cell": {"a": 3.961, "c": 6.266}, "sites": [["Mg", "2c", 0.25, 0.25, 0.3209], ["Cu", "2a", 0.75, 0.25, 0], ["As", "2c", 0.25, 0.25, 0.7466]], "relaxed_in": "r²SCAN", "starting_structure": "a calculated one from the Materials Project"}, "values": {"host_band_gap_eV": 0.23, "stable_charges": [1, 0], "further_charges_may_be_stable": true, "transition_levels": [{"charges": "+1/0", "above_valence_band_eV": 0.22, "below_conduction_band_eV": 0.01, "kind": "shallow donor"}]}, "ground_state": {"method": "r²SCAN", "program": "our DFT code", "energy_above_hull_meV_per_atom": 22, "magnetic_order": "none"}, "notes_on_the_results": {"notes": ["As the Fermi level rises through the gap, the defect's charge goes from +1 to 0. (+1/0) is shallow: no supercell had that charge, and a hydrogen-like model with a calculated band mass of 0.5 free-electron masses binds it by roughly 0.011 eV. No negative state was found to be stable in the gap.", "Counting from the valence-band top, the study from r²SCAN's energies, in the same gap, has (+1/0) shallow, about 0.011 eV from the conduction-band bottom by a hydrogen-like model.", "At a charge of +1, its 4 nearest Cu (at first 2.54 Å away) move about 0.15 Å inwards, and its 5 nearest Mg (at first 2.67 to 2.83 Å away) move about 0.05 Å outwards.", "No run was made at a charge of 0, so a deeper state there isn't ruled out. No run was made at a negative charge, since the search stops where PBEsol shows no level of the defect's own for more electrons, so such a state isn't ruled out.", "The remaining notes are on the crystal's structure and ground state.", "Another structure of this formula, in space group Pnma, lies 7 meV per atom below the crystal.", "In r²SCAN, a gap as narrow as this crystal's is often half the real one, or less."]}, "run_times": {"this_property": ["Our DFT code, r²SCAN single point (6 atoms, 96 k-points): 6 s on 4 vCPUs (AMD EPYC).", "Our DFT code, HSE06 single point with band energies, 2 runs (6 atoms, 245 k-points, bands at 5 k-points): 74 s to 1.7 min each on 16 vCPUs (AMD EPYC).", "Our DFT code, r²SCAN single point with band energies (6 atoms, 216 k-points, bands at 4 k-points): 7 s on 4 vCPUs (AMD EPYC).", "Our DFT code, r²SCAN DFPT permittivity and Born charges with their ground state (6 atoms, 108 k-points): 3.4 min on 4 vCPUs (AMD EPYC).", "Our DFT code, r²SCAN DFPT Γ-point phonons with their ground state (6 atoms, 108 k-points): 4.2 min on 4 vCPUs (AMD EPYC).", "pydefect, finite-size charge corrections, 7 runs: 2 to 3 s each on 4 vCPUs (AMD EPYC), summing to 16 s.", "Its runs, timed or not, include those on the perfect crystal, and the semilocal search for the defect's structures."]}}